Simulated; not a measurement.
{"formula": "CaVMnP2", "space_group": "I-4m2", "property": "optical response and colour of a metal", "method": {"name": "r²SCAN", "program": "dft", "known_error": "In our tests on 21 metals, its reflectance near 633 nm missed the measured one by 4 percentage points in the median, but by 19 to 28 in copper, TiN and AuAl₂, and in an earlier test by 38 in VN."}, "notes": ["The spectrum is that of independent particles, without local fields or spin–orbit coupling. The free electrons' damping isn't calculated, but taken as 0.1 eV. The transitions between bands are smeared by 0.1 eV, and their lifetimes, which would smooth peaks and dips, are left out.", "A reflectance is a flat surface's at normal incidence, and the colour is that of its mirror reflection in daylight. They and ε are means over polarisations. The film is free-standing and has that mean ε, and the sunlight is AM1.5G. The sphere is far smaller than the wavelength, and a value for a range is a mean over photon energy.", "These are the figures of the magnetic order that is given, and can change much with that order. The plasma energy and colour can be far off if the moments are false.", "The lowest plasmon is taken as the first energy at which ε₁ rises through zero with an ε₂ under 2, or under 5 if that zero is sharp. The strongest peak of energy loss can lie far higher.", "The remaining notes are on the crystal's structure and ground state.", "r²SCAN can give a metal moments that are too large, or that the real one lacks, and can choose the wrong order."], "structure": {"cell": {"a": 3.857, "c": 11.872}, "sites": [["Ca", "2a", 0, 0, 0], ["V", "2c", 0, 0.5, 0.25], ["Mn", "2d", 0, 0.5, 0.75], ["P", "4e", 0, 0, 0.3686]], "relaxed_in": "r²SCAN", "starting_structure": "a calculated one from the Alexandria database"}, "values": {"unscreened_plasma_energy_of_free_electrons_eV": 2.27, "least_unscreened_plasma_energy_over_polarisations_eV": 1.88, "polarisation_of_plasmon_and_onset": "across c", "lowest_plasmon_eV": 6.39, "interband_onset_eV": null, "reflectance_percent": {"450 nm": 40, "550 nm": 41, "633 nm": 39, "650 nm": 39}, "permittivity_at_633_nm": {"ε1": 7.1, "ε2": 12}, "interband_ε2": {"0.5 eV": 12, "0.75 eV": 18, "1 eV": 18, "1.25 eV": 13, "1.5 eV": 14, "2 eV": 12, "3 eV": 9.9, "5 eV": 10}, "colour_CIELAB": {"L*": 70, "a*": -3, "b*": 0, "C*": 3}, "sunlight_absorbed_by_an_opaque_piece_percent": 58, "daylight_through_a_10_nm_film_percent": 33, "width_of_hyperbolic_range_eV": 0.0, "absorption_of_a_small_sphere_in_water_um2_per_um3": {"400 to 700 nm": 15, "700 to 1350 nm": 6.0}, "mean_interband_ε2_from_800_to_2500_nm": 15}, "ground_state": {"method": "r²SCAN", "program": "dft", "energy_above_hull_meV_per_atom": 82, "magnetic_order": "ferrimagnetic"}, "notes_on_the_results": {"notes": ["The free electrons' plasma energy is 2.27 eV (2.4 across c and 1.9 along c). The plasmon is given for light polarised across c, where the crystal conducts best. That polarisation's ε₁ first rises through zero at 0.50 eV, but with an ε₂ of 17 that is too damped to count as a plasmon. The lowest zero that is sharp, or has little loss, is the plasmon at 6.39 eV. By axis, the lowest plasmons are: 6.39 eV (a zero at 0.50 eV is too damped) across c and none under 8 eV (a zero at 0.32 eV is too damped) along c.", "Up to 8 eV, the mean ε₂ of the transitions between bands has local peaks of 20 at 0.9 eV and 10 at 5.0 eV. For light polarised across c, the ε₂ of the transitions between bands is already over 1 at 0.3 eV, the lowest energy that is looked at, so no onset is given. A clear window, in which it stays under 1 just above the plasmon, is looked for only where the plasmon lies under 5 eV.", "At 633 nm, depending on the polarisation, it reflects 40% across c and 36% along c, a contrast of 5 points by the unrounded values.", "Between 0.5 and 5 eV, a small sphere of it in water absorbs with its most prominent peak at 3.76 eV, where its cross-section for each volume is 39 μm² per μm³ and ε is 1.3 + 5.8i for the polarisation that absorbs most. The sphere's plasmon needs ε₁ near −3.5 and a small ε₂.", "From 6.40 eV to 7.06 eV, ε₁ is negative for one polarisation and positive for another, and that is the widest of several such stretches. But to count as hyperbolic it has to be larger in size than ε₂ in both, and no such range is 0.05 eV wide. Within that stretch it comes nearest at 6.52 eV, where ε is 0.74 + 5.4i across c and −2.1 + 5.8i along c."]}, "run_times": {"this_property": ["r²SCAN single point with independent-particle optics (5 atoms, 972 k-points, 486-point k-mesh for the optics, 67 bands, k·p interpolation between the k-points, spin-polarised): 96 s on 4 vCPUs (Intel Xeon)."]}}